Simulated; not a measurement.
{"molecule": "[CuI]2", "what": "The cross section and rate for the ionisation of copper monoiodide dimer by electrons, with its polarisability, in the gas", "formula": "Cu2I2", "about": "Each species is calculated as one molecule in vacuum, in its lowest form found. Molecules are chosen to fill series, and some have never been made.", "series": ["The ions of the dimer of CuX, in the gas"], "method": {"structure": "The lowest form found of the neutral, a singlet, from starts that the learned potential OrbMol-v2 proposed. It was relaxed in ωB97X-D3(BJ), in PySCF.", "cross_section": "The binary-encounter-Bethe (BEB) model of Kim and Rudd (Phys. Rev. A 50, 3954), a formula with no fitted constant, on the binding and kinetic energies of Hartree–Fock orbitals from PySCF 2.15.1. Those are in def2-TZVP. The level with the largest share (85%) of the orbital that ωB97X-D3(BJ)'s ion lacks is moved to ωB97M-V's vertical ionisation energy, as is any that lies above that, and the others keep Hartree–Fock's energies, which are often too deep. The rates depend strongly on those levels, so they're rougher than the peak. It's the total over all the ions that a collision gives, but leaves out excitation followed by autoionisation. Orbitals of like energies are listed together. Atoms beyond Ne have that basis uncontracted, and SBKJC core potentials, after Huo and Kim (Chem. Phys. Lett. 319, 576). Ionisation from those cores is left out.", "on_G₀W₀'s_levels": "The same sum, on ωB97X-D3(BJ)'s orbitals in that basis, with their binding energies from PySCF's G₀W₀ (density-fitted, by analytic continuation), and with no level moved. Each estimates a band of the photoelectron spectrum, without spin–orbit coupling, though beyond about 20 eV a real band often breaks up into satellites. Levels that DFT puts deeper than 40 eV only keep DFT's energies, and are marked so. A level's make-up is Löwdin's, in the free atoms' orbitals.", "dipole_and_polarisability": "ωB97M-V without its VV10 term, in PySCF, with all electrons in x2c-TZVPPall and diffuse functions. The polarisability is the electronic part alone, from the dipole in small static fields."}, "checks_against_measurements": ["On 1 measured peak cross section of a transition metal's compound, BEB on Hartree–Fock's levels is off by 0.30 Å² (2.0%), but that is too few to judge. BEB on G₀W₀'s levels is off by 9.7%.", "The rates, and the cross sections away from the peak, aren't checked.", "On 23 measured first photoelectron bands of transition metals' compounds (mostly closed shells), G₀W₀ is off by a mean of 0.25 eV (2.6%) and at most 0.7 eV, which passes the limit of 5% that was set beforehand. Their deeper levels aren't checked.", "On 16 measured polarisabilities (of hydrides, halides, three metallocenes and OsO4), ωB97M-V is off by a mean of 0.31 Å³ (3.6%), which passes the limit of 6% that was set beforehand, as do its trends. It had no case like this one, so this counts as unchecked."], "vertical_ionisation_energy_eV": {"ωB97M-V": 8.88, "PBE0-D3(BJ)": 8.65, "r²SCAN-D4": 8.32, "B2GP-PLYP-D3(BJ)": 8.68, "CCSD(T)": 8.85}, "Hartree–Fock_orbitals_[binding_eV,kinetic_eV,electrons]": [[9.6, 30.5, 2], [9.7, 50.7, 2, "moved to the ionisation energy"], [10.1, 54.9, 2], [10.2, 19.0, 2], [10.4, 14.0, 2], [12.0, 36.3, 2], [14.2, 257.4, 6], [14.5, 236.6, 6], [14.9, 238.9, 4], [15.3, 221.3, 4], [23.8, 13.2, 2], [24.0, 11.7, 2], [92.9, 137.1, 12], [141.6, 72.0, 4]], "BEB_cross_section_Å²": {"10 eV": 0.197, "12 eV": 1.54, "15 eV": 3.83, "20 eV": 7.21, "30 eV": 11.3, "50 eV": 14.4, "70 eV": 15.0, "100 eV": 14.7, "200 eV": 12.2, "500 eV": 7.82, "1000 eV": 5.0}, "its_peak": {"eV": 72, "Å²": 15.0}, "BEB_rate_coefficient_for_Maxwellian_electrons_m³_per_s": {"kT = 2 eV": {"value": 7.1e-16, "with_the_methods'_highest_and_lowest_ionisation_energies": [7.1e-16, 7.9e-16]}, "kT = 3 eV": {"value": 5e-15, "with_the_methods'_highest_and_lowest_ionisation_energies": [5e-15, 5.3e-15]}, "kT = 5 eV": {"value": 2.7e-14, "with_the_methods'_highest_and_lowest_ionisation_energies": [2.7e-14, 2.9e-14]}, "kT = 10 eV": {"value": 1.2e-13, "with_the_methods'_highest_and_lowest_ionisation_energies": [1.2e-13, 1.2e-13]}}, "on_G₀W₀'s_levels": {"G₀W₀_levels_[binding_eV,kinetic_eV,electrons,make-up]": [[8.8, 108.7, 2, "65% I 5p, 33% Cu 3d"], [8.9, 152.3, 2, "49% Cu 3d, 41% I 5p"], [9.0, 81.0, 2, "78% I 5p, 22% Cu 3d"], [9.7, 52.4, 2, "85% I 5p"], [10.1, 32.8, 2, "90% I 5p"], [10.2, 255.0, 6, "97% Cu 3d"], [10.3, 209.3, 2, "79% Cu 3d"], [10.4, 256.7, 2, "100% Cu 3d"], [10.9, 210.9, 2, "85% Cu 3d"], [11.2, 197.4, 4, "82% Cu 3d"], [11.6, 125.2, 2, "52% Cu 3d, 42% I 5p"], [11.9, 153.6, 2, "65% Cu 3d, 32% I 5p"], [12.3, 78.3, 2, "54% I 5p, 31% Cu 3d"], [20.8, 11.7, 4, "91% I 5s"], [79.3, 136.9, 12, "100% Cu 3p", "DFT's"], [123.1, 71.8, 4, "100% Cu 3s", "DFT's"]], "BEB_cross_section_Å²": {"10 eV": 0.254, "12 eV": 1.45, "15 eV": 3.66, "20 eV": 6.64, "30 eV": 10.8, "50 eV": 14.5, "70 eV": 15.7, "100 eV": 15.9, "200 eV": 14.1, "500 eV": 9.43, "1000 eV": 6.11}, "its_peak": {"eV": 92, "Å²": 15.9}, "BEB_rate_coefficient_for_Maxwellian_electrons_m³_per_s": {"kT = 2 eV": 6.8e-16, "kT = 3 eV": 4.7e-15, "kT = 5 eV": 2.6e-14, "kT = 10 eV": 1.2e-13}, "agreement": "Its first level, at 8.81 eV, is 2% below ωB97M-V's vertical ionisation energy without its spin–orbit shift. Its peak is 6% above that on Hartree–Fock's levels, and its rate at kT = 3 eV is 5% below theirs."}, "in_ωB97M-V": {"dipole_moment_D": 0.02, "mean_polarisability_Å³": 16.4}, "atoms_in_ωB97X-D3(BJ)_Å": "Cu 0.000 0.000 0.000; I 1.237 1.622 1.472; Cu 1.780 -0.834 1.426; I 0.554 -2.453 -0.058", "run_times": ["ωB97X-D3(BJ) relaxations of a neutral species, with its vibrations, and its single points in four functionals and with spin–orbit coupling, and its ions at that structure, its Hartree–Fock orbitals and its dipole in small fields, in PySCF (4 atoms): 509 s on 8 vCPUs (AMD EPYC).", "ωB97X-D3(BJ) single points of a neutral and its cation, with the neutral's Hartree–Fock orbitals and G0W0 levels, in PySCF (4 atoms): 131 s on 4 vCPUs (AMD EPYC)."]}